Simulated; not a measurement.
{"formula": "Rb3MnBr5", "space_group": "I4/mcm", "property": "band gap", "method": {"name": "HSE06, without phonons or spin–orbit coupling", "program": "dft"}, "notes": ["Excitations within a partly filled d shell can absorb light far below this gap.", "Coordinates of k are in the reciprocal axes of the conventional cell.", "The remaining notes are on the crystal's structure and ground state.", "r²SCAN+U+rVV10 can choose the wrong magnetic order, or give one to a crystal that really has none."], "caution": "The crystal's structure or ground state is in some doubt; see the notes after the results.", "structure": {"cell": {"a": 9.023, "c": 15.232}, "sites": [["Rb", "4a", 0, 0, 0.25], ["Rb", "8h", 0.1539, 0.6539, 0], ["Mn", "4b", 0, 0.5, 0.25], ["Br", "4c", 0, 0, 0], ["Br", "16l", 0.1541, 0.6541, 0.3504]], "relaxed_in": "r²SCAN+U+rVV10 (U = 1.7 eV on Mn)", "starting_structure": "a calculated one from the Materials Project"}, "values": {"band_gap_eV": 4.86, "gap_type": "indirect", "valence_top_at": "zone-boundary point k = (0, 0, 1)", "conduction_bottom_at": "Γ", "least_direct_gap_eV": 4.95, "least_direct_gap_at": "Γ", "sizes_of_the_largest_moments_within_atomic_spheres_μB": {"Mn": 4.4}}, "ground_state": {"method": "r²SCAN+U+rVV10", "program": "dft", "energy_above_hull_meV_per_atom": 13, "band_gap_eV": 4.24, "magnetic_order": "antiferromagnetic", "kind_of_order_is_decided_in_this_method": false}, "notes_on_the_results": {"notes": ["The remaining notes are on the crystal's structure and ground state.", "The magnetic order is undecided, since the lowest states are too close to rank with confidence.", "The gap depends on the order: in r²SCAN+U+rVV10 and on the same k-points, another state, with a net moment of 5.0 μB per formula unit, has a gap that is 0.15 eV narrower."], "on_the_method": {"known_error": "We have no test on such salts of divalent manganese, and in our tests on ten ionic halides without moments, to which it gave 4 to 6 eV, HSE06 was 1.1 to 2.6 eV narrower than the measured band gap."}}, "run_times": {"this_property": ["HSE06 single point with band energies (18 atoms, 2×2×2 k-mesh, bands at 3 k-points, spin-polarised): 52 s on 16 vCPUs (Intel Xeon)."]}}